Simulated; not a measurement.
{"formula": "Ti5P3", "space_group": "P6_3/mcm", "property": "orbital make-up of the electronic states", "method": {"name": "r²SCAN, with Löwdin's projections of the states", "program": "our DFT code", "known_error": "In our tests on 61 crystals, our DFT code and VASP agreed within 0.05 eV on a centre and 1 point on a share nine times in ten, but another choice of orbitals often changes a share by 10 to 60% of itself, and typically moves a centre by 0.1 eV, or by 0.3 for an early metal's d and 0.7 for a metal's p."}, "notes": ["Our DFT code projects the states on free atoms' orbitals, made orthogonal by Löwdin's method, and our own script averages over energy, so counts and shares are approximate.", "A shell's centre is the mean energy of the middle 80% of its filled states, over all its element's atoms, and its marks are the means around their 10% and 90% points. Its count includes its share of the bonds, so a formally empty shell has one too.", "Energies are from the Fermi level, and states are counted down to −17 eV. A shell may have gaps between its marks, so its centre is a mean and needn't be a level. Weight in a distant band can pull a mark far out, and the centre too.", "Densities of states are of both spins, and are converged to about 5%, except beside narrow peaks and in dips. Those at the Fermi level are averaged over about 0.1 eV, so beside a steep edge they take in its tail.", "The rest of the states lies in shells that aren't named, such as most elements' outer s, or in no orbital, as between the atoms. Most metals' empty p shells aren't projected on, so their neighbours' counts and shares take in part of that weight."], "caution": "The crystal's structure or ground state is in some doubt; see the notes after the results.", "structure": {"cell": {"a": 7.27, "c": 5.05}, "sites": [["Ti", "4d", "1/3", "2/3", 0], ["Ti", "6g", 0.2583, 0, 0.25], ["P", "6g", 0.6164, 0, 0.25]], "relaxed_in": "r²SCAN", "starting_structure": "a calculated one from the Materials Cloud three-dimensional crystals database, as copied in the data set Massive Atomic Diversity"}, "values": {"filled_shells": {"Ti 3d": {"electrons_per_atom": 3.1, "centre_eV": -2.11, "lower_mark_eV": -6.2, "upper_mark_eV": -0.3}, "P 3p": {"electrons_per_atom": 3.8, "centre_eV": -4.57, "lower_mark_eV": -6.4, "upper_mark_eV": -2.9}}, "states_at_the_fermi_level_per_eV_per_atom": 0.87, "mean_states_per_eV_per_atom_in_ranges_from_the_fermi_level": {"−1.5 to 0 eV": 0.69, "−0.3 to 0 eV": 0.77, "0 to 0.3 eV": 0.81, "0 to 1.5 eV": 0.78}, "shares_at_the_fermi_level_percent": {"Ti 3d": 89, "P 3p": 3, "the rest": 8}, "states_at_the_fermi_level_per_eV_per_atom_of_its_element": {"Ti 3d": 1.23, "P 3p": 0.07}}, "ground_state": {"method": "r²SCAN", "program": "our DFT code", "energy_above_hull_meV_per_atom": 33, "magnetic_order": "ferromagnetic", "kind_of_order_is_decided_in_this_method": false}, "notes_on_the_results": {"notes": ["Within 1.5 eV of the Fermi level the density of states, per eV and atom and averaged over about 0.1 eV, is highest (1.15) at the upper end of that range. Within 1.5 eV of the Fermi level it is lowest (0.49) at −0.45 eV.", "The remaining notes are on the crystal's structure and ground state.", "Another structure of this formula, one from the Materials Project in space group Pnma, lies 11 meV per atom below the crystal.", "The magnetic order is undecided, since the lowest states are too close to rank with confidence. DFT often gives a metal weak moments that the real one lacks, so this one's may not be real."]}, "run_times": {"this_property": ["Our DFT code, r²SCAN single point with density of states (16 atoms, 252 k-points, 1,573-point k-mesh for the density of states, spin-polarised): 40 s on 16 vCPUs (AMD EPYC)."]}}